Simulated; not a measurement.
{"formula": "HfTiFeRu", "space_group": "P4mm", "property": "Mössbauer parameters", "of": {"nucleus": "99Ru"}, "method": {"name": "r²SCAN", "program": "dft", "known_error": "In our tests its isomer shifts missed 11 measured ones by 0.06 mm/s on average, of a range of 1.9."}, "notes": ["The parameters are for atoms at rest. Velocities are for the γ ray of 89.4 keV. The coupling is eQVzz, for the excited level's tabulated quadrupole moment Q of +231 mb (Stone, IAEA, INDC(NDS)-0833, 2021).", "The hyperfine field rests on the calculated magnetic order, leaves out its orbital and dipolar parts, which can be as large, and isn't given as a value. In our tests on two oxides, with parallel spins, it was 0.9 and 2.9 times the measured one.", "The isomer shift is against Ru metal, from the density at the nucleus by a straight line that is fitted to the measured shifts of 11 sites. Four of those are complex ions, which we calculated in salts of our own choice. We haven't compared this nucleus's calculated couplings with measured ones.", "Spin–orbit coupling is left out, which can move the gradients at and beside Hf. In our tests it moved some heavy elements' by next to nothing, and Bi's in Bi₂Se₃ by over half.", "The gradients are those of the magnetic state, whose order, uneven filling of the orbitals or slight distortion can give a site a gradient or an asymmetry that the structure's symmetry forbids.", "The remaining notes are on the crystal's structure and ground state.", "r²SCAN puts the magnetic metals Cr, Fe and Co too low in energy beside many of their compounds, so one that has been made can seem unstable, most of all where that element is among its competing phases.", "r²SCAN can give a metal moments that are too large, or that the real one lacks, and can choose the wrong order."], "caution": "Some of these results are doubtful; see the notes after them.", "structure": {"cell": {"a": 3.116, "c": 6.181}, "sites": [["Hf", "1a", 0, 0, 0], ["Ti", "1a", 0, 0, 0.4864], ["Fe", "1b", 0.5, 0.5, 0.2544], ["Ru", "1b", 0.5, 0.5, 0.7304]], "relaxed_in": "r²SCAN", "starting_structure": "a calculated one from the Alexandria database"}, "values": {"sites": {"Ru": {"isomer_shift_mm_per_s": 0.01, "quadrupole_coupling_mm_per_s": 0.08, "Vzz_1e21_V_per_m2": 1.04, "asymmetry": 0, "Vzz_axis": "along c (towards a neighbouring Fe)", "contact_hyperfine_field_T": null}}}, "ground_state": {"method": "r²SCAN", "program": "dft", "energy_above_hull_meV_per_atom": 67, "magnetic_order": "antiferromagnetic"}, "notes_on_the_results": {"notes": ["At Ru, a coarser mesh of k-points changes the quadrupole coupling by 0.01 mm/s.", "At Ru the calculation gives a contact hyperfine field of size 1.5 T.", "By Löwdin's projections, Ru's d orbitals hold 7.44 electrons, and dxy + dx²−y² − (dxz + dyz)/2 − dz² is +0.01, with z along the axis of Vzz. These counts move charge from anions to cations, so they compare only between sites with like neighbours, and to about 0.03 electron. A positive imbalance makes Vzz more positive, but uneven p orbitals, which aren't counted, often outweigh it."]}, "run_times": {"this_property": ["r²SCAN single point with electric field gradients, 6 runs (8 atoms, spin-polarised): from 58 s (1,536 k-points) to 3.3 min (3,380 k-points) on 16 vCPUs (AMD EPYC), summing to 12 min.", "r²SCAN single point, 2 runs (8 atoms, 1,800 k-points, spin-polarised): 57 s to 2.6 min each on 16 vCPUs (AMD EPYC).", "Together these used 4.0 vCPU-hours."]}}